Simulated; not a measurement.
{"film": "amorphous In–Ga–Zn oxide (In:Ga:Zn = 1:2:1)", "defect": "one added H", "method": "Plane-wave PAW DFT in VASP 6.6.1, with the potentials In_d, Ga_d_GW, Zn, O and H, at 450 eV, in a periodic amorphous cell of about 72 metal atoms, made self-consistent at the one k-point (¼, ¼, ¼). Each run begins with a rough one in PBEsol, which in a charged cell gives a BRMIX warning, as it starts from neutral atoms. Every run is a single point at a structure that r²SCAN relaxed in our DFT code, in a cell that a learned potential had quenched. A defect's structure is a minimum from a search about one site. It needn't be the lowest there, nor its charge the stable one. The cell has one defect for about 100 O, and a uniform background cancels any charge. Its O are matched to the perfect film's by the least movement, which also names any vacant site, and a distance from the defect is from the nearest of that site and its H. r²SCAN and LAK are meta-GGAs, and HSE06 is a screened hybrid. A quadrupole coupling, as NMR sees it, is C_Q = eQV_zz/h, where V_zz is the largest principal value in size of the electric field gradient at the nucleus, with the atoms at rest and no spin. η is that tensor's asymmetry, from 0 to 1, and near 1 the sign of C_Q means little. Q is 2.85783 for ²H, −25.58 for ¹⁷O, 772 for ¹¹⁵In, 107 for ⁷¹Ga and 122 for ⁶⁷Zn, in mb (Pyykkö, Mol. Phys. 116, 1328, 2018), the last good to 8%. The cores are frozen, so their polarisation is left out. The atoms described are any H, any hydroxyl's O, the nearest metal to any H on metal and, where electrons are trapped, the nearby metal or pair of metals whose spheres gain most s electrons in r²SCAN. Beside an H, those must also match the metals that hold the electrons in our DFT code. If that leaves no O or no metal, the most changed one is added, which is that within 4 Å whose 1s level the defect moves most, up or down. In, Ga and Zn count as bonded to O within 2.65, 2.35 and 2.5 Å, and to H within 2.45, 2.2 and 2.25, and H to O within 1.3.", "film's_making": "The film is modelled by 8 cubic, periodic and stoichiometric cells of 171 atoms, with no surface and no hydrogen of their own. A learned potential cooled each from a melt, at 10 K/ps from 1,900 to 700 K, at no pressure. r²SCAN relaxed the cells to zero pressure, though a cube keeps a shear stress of about 1 GPa, and aged them: it put a vacancy (neutral, and +2) or a proton at each O, or a hydride beside each metal atom, relaxed, undid that and relaxed again, and kept any form that was over 0.04 eV lower with no O–O or metal–metal bond. A wider search can still find lower ones. A sputtered or ALD film isn't made so, and its structure may differ.", "known_errors": "Against PySCF's r²SCAN with all electrons in 11 small molecules, the gradients at In, Ga and Zn were on average 10 to 12% too small with the usual potentials, and 2 to 4% with semicore ones, which free the next s and p shells. With either they were about 4% too small at O, and 3% too large at H. In four cells of amorphous InGaZnO₄, semicore potentials raised In's by 10%, Ga's by 9% and Zn's by 4%. No value here is corrected for that. In five defects' cells with the usual potentials, a cutoff of 600 eV or four k-points moved an element's in r²SCAN by under 1% on average. No larger cell was tried, and no second code has repeated a film.", "lab_check": "Against seven measured couplings of Zn, Ga and O in crystalline oxides and hydroxides, r²SCAN's median miss was 20%, which misses our bar of 15%, LAK's 20% and HSE06's 18%. r²SCAN's were 20 to 26% too small at three Ga, 43% at the one Zn, and up to 17% too large at three O. With semicore potentials, which we tried afterwards, its median miss was 18%. We found none at In or H, or in a film.", "series": "Quadrupole couplings: added H atoms in amorphous In–Ga–Zn oxide (In:Ga:Zn = 1:2:1)", "cell": {"name": "cell 3, site 106", "atoms_with_no_defect": "In18 Ga36 Zn18 O99", "side_Å": 12.83, "film's_density_g/cm³": 5.66}, "charge": "−1", "hydrogen_is": "a hydroxyl", "atoms_within_4_Å_of_the_defect_or_described_below,_by_their_numbers_in_this_cell,_xyz_in_Å": "H 171: 0.00 0.00 0.00; O 121: -0.79 0.24 -0.54; O 107: 1.36 -0.58 0.95; In 14: -0.66 2.30 -0.59; In 2: -2.39 -0.89 0.39; In 12: 0.95 -2.44 -0.35; O 106: -1.33 -0.72 2.26; O 72: -1.16 -2.48 -0.47; Ga 22: 0.43 -1.00 2.74; O 139: -1.12 2.25 1.58; In 4: 2.69 1.17 0.82; O 127: 1.49 2.66 -0.06; O 155: 1.80 -1.80 -2.19; O 102: 2.94 0.94 -1.35; O 100: 0.32 2.39 -2.54; Ga 25: -1.95 1.12 2.73; Zn 55: -1.94 -2.16 -2.30; Ga 35: 3.25 -0.83 -1.71; O 116: -3.38 -0.82 -1.50; O 163: -0.68 -1.31 -3.57; O 123: -3.48 0.66 1.62; O 130: -2.86 2.44 -1.02; Ga 42: 3.08 -1.72 1.69; Ga 21: 2.16 2.23 -2.39; O 126: 0.95 0.33 3.83; In 5: 1.35 -5.13 0.70", "about_this_form": ["A wider search in r²SCAN has since found a lower form at this site and charge.", "In r²SCAN this form's highest filled level lies over the conduction edge or within 0.3 eV of it, so in a larger cell the band may take its electrons.", "Its H is bonded as at charge +1, and metals nearby trap the two further electrons. Except in Ga-rich films with no In, such forms nearly always lie over their site's form at +1 in HSE06, even with the Fermi level at the conduction edge.", "The film doesn't go back once this defect is undone, so its changes include a lasting rearrangement."], "nuclei": [{"nucleus": "²H of atom 171", "is": "a hydroxyl's H", "neighbours_(and_how_many_O_each_metal_has)": "nearest O at 0.985 and 1.76 Å; its O has In at 2.06 Å (6 O), In at 2.17 Å (6 O)", "C_Q_MHz": {"r²SCAN": 0.229, "LAK": 0.228, "HSE06": 0.23}, "η": {"r²SCAN": 0.1, "LAK": 0.1, "HSE06": 0.1}}, {"nucleus": "¹⁷O of atom 121", "is": "a hydroxyl's O", "neighbours_(and_how_many_O_each_metal_has)": "In at 2.06 Å (6 O), In at 2.17 Å (6 O); H at 0.985 Å", "from_the_defect_Å": 0.98, "in_the_perfect_film": "In at 2.05 Å (6 O), In at 2.10 Å (5 O), In at 2.19 Å (6 O), In at 2.28 Å (5 O)", "moved_from_there_Å": 0.66, "in_the_perfect_film_in_r²SCAN": {"C_Q_MHz": 1.96, "η": 0.36}, "C_Q_MHz": {"r²SCAN": 5.78, "LAK": -5.69, "HSE06": 5.92}, "η": {"r²SCAN": 0.87, "LAK": 0.98, "HSE06": 0.82}}, {"nucleus": "¹¹⁵In of atom 12", "is": "a metal with a share of the trapped electrons", "neighbours": "O at 2.11, 2.13, 2.31 and 2.50 Å; nearest metal In at 2.92 Å", "from_the_defect_Å": 2.64, "in_the_perfect_film": "O at 2.06, 2.10, 2.11, 2.25 and 2.25 Å; nearest metal Zn at 3.14 Å", "moved_from_there_Å": 1.79, "s_electrons_gained_in_r²SCAN": 0.18, "in_the_perfect_film_in_r²SCAN": {"C_Q_MHz": -300, "η": 0.24}, "C_Q_MHz": {"r²SCAN": 205, "LAK": 214, "HSE06": 221}, "η": {"r²SCAN": 0.44, "LAK": 0.54, "HSE06": 0.5}}, {"nucleus": "¹¹⁵In of atom 5", "is": "a metal with a share of the trapped electrons", "neighbours": "O at 2.06, 2.07, 2.26 and 2.32 Å; nearest metal In at 2.92 Å", "from_the_defect_Å": 5.35, "in_the_perfect_film": "O at 2.04, 2.09, 2.27, 2.28, 2.33 and 2.38 Å; nearest metal Ga at 2.94 Å", "moved_from_there_Å": 0.66, "s_electrons_gained_in_r²SCAN": 0.11, "in_the_perfect_film_in_r²SCAN": {"C_Q_MHz": -335, "η": 0.11}, "C_Q_MHz": {"r²SCAN": -294, "LAK": -282, "HSE06": -303}, "η": {"r²SCAN": 0.8, "LAK": 0.88, "HSE06": 0.85}}], "other_atoms_within_4_Å": {"columns": "the atom (and its neighbours), its distance from the defect in Å, C_Q in MHz in the perfect film in r²SCAN, the same here in r²SCAN, LAK and HSE06, and η here in r²SCAN", "rows": ["O 107 (In2Ga2, was In2Ga) 1.76 4.81 2.02 1.90 -2.11 0.96", "In 14 (6 O) 2.47 -290 -214 -211 -223 0.65", "In 2 (6 O) 2.58 -153 122 119 127 0.64", "O 106 (InGa2Zn) 2.72 2.51 3.22 3.08 3.30 0.68", "O 72 (In3Zn) 2.78 -2.94 2.23 2.10 2.23 0.88", "Ga 22 (5 O, was 4 O) 2.95 18.7 24.7 25.0 25.4 0.43", "O 139 (In2Ga) 2.96 4.24 4.21 -3.88 4.47 0.95", "In 4 (6 O) 3.04 131 98 97 106 0.60", "O 127 (In2Ga) 3.05 3.95 3.12 -2.94 3.27 0.97", "O 155 (InGaZn) 3.36 5.23 6.05 5.65 6.23 0.13", "O 102 (InGa2) 3.37 -4.75 -4.29 -4.07 -4.45 0.87", "O 100 (InGa2) 3.50 5.52 5.83 5.38 6.09 0.11", "Ga 25 (5 O) 3.54 -25.4 -27.7 -27.9 -28.7 0.67", "Zn 55 (5 O) 3.71 17.6 -12.6 -12.9 -13.1 0.86", "Ga 35 (4 O) 3.76 -9.9 -12.1 -12.1 -12.7 0.43", "O 116 (In2Zn2) 3.79 1.83 -2.18 -1.97 -2.40 0.70", "O 163 (GaZn2, was InGaZn) 3.86 4.22 5.59 5.20 5.73 0.38", "O 123 (In3Ga) 3.90 1.58 -1.24 1.20 -1.26 0.86", "O 130 (In3Zn) 3.90 1.91 -1.50 -1.51 -1.48 0.70", "Ga 42 (5 O, was 4 O) 3.91 18.9 13.2 13.4 13.8 0.51", "Ga 21 (4 O) 3.92 12.5 -15.7 -15.8 -16.2 0.80", "O 126 (InGa2) 3.96 4.75 4.50 4.10 4.78 0.40"]}, "run_times": ["r²SCAN ground state, with core levels and field gradients, in VASP, 2 runs (171 to 172 atoms): 568 to 829 s each on 16 vCPUs (Intel Xeon).", "LAK ground state, with core levels and field gradients, in VASP (172 atoms): 827 s on 16 vCPUs (AMD EPYC).", "HSE06 ground state, with core levels and field gradients, in VASP (172 atoms): 2,812 s on 16 vCPUs (Intel Xeon)."]}